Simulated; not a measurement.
{"formula": "Na6SrI8", "space_group": "Fm-3m", "property": "refractive index and optical absorption", "method": {"name": "r²SCAN with spin–orbit coupling, by independent particles, with the shift that would give HSE06's gap without the coupling, and without excitons, local fields or phonons", "program": "dft", "known_error": "In our tests it missed 15 measured gaps of compounds of Tl, Pb or Bi by 0.4 eV on average, mostly too low, and eight refractive indices were 4% too high."}, "notes": ["Each transition is smeared by 0.1 eV, which limits how well an onset is placed.", "The onsets rest on HSE06's gap, which is too narrow in such halides, and leave out excitons, which lower a real edge and so take back part of that error. In our tests on five, that gap lay from 1.5 eV under the measured edge of absorption to 0.3 above it.", "The remaining notes are on the crystal's structure and ground state.", "The gap of a halide in r²SCAN+rVV10 is typically 25 to 35% too narrow, by our tests.", "With spin–orbit coupling a gap in r²SCAN+rVV10 is usually too narrow, so it needn't be nearer the real one than the gap without."], "values": {"refractive_index_at_long_wavelengths": 1.86, "electronic_permittivity": 3.46, "refractive_index_at_589_nm": 1.91, "abbe_number": 24, "onset_of_direct_absorption_at_1_per_μm_eV": 4.48, "onset_above_band_gap_eV": 0.03, "onset_of_direct_absorption_at_10_per_μm_eV": 5.38, "direct_absorption_at_589_nm_per_μm": 0, "efficiency_of_an_ideal_solar_cell_0.5_μm_thick_by_direct_absorption_percent": 0.0}, "structure": {"cell": {"a": 12.84}, "sites": [["Na", "24d", 0, 0.25, 0.25], ["Sr", "4a", 0, 0, 0], ["I", "8c", 0.25, 0.25, 0.25], ["I", "24e", 0.2536, 0, 0]], "relaxed_in": "r²SCAN+rVV10", "starting_structure": "a calculated one from the Alexandria database"}, "ground_state": {"method": "r²SCAN+rVV10", "program": "dft", "energy_above_hull_meV_per_atom": 7, "magnetic_order": "none"}, "notes_on_the_results": {"notes": ["Every transition is moved up by 0.25 eV, which without the coupling would make the least direct gap 4.78 eV, as in HSE06. The coupling narrows r²SCAN's least direct gap by 0.33 eV, to 4.20 eV, which the shift makes 4.45 eV. It narrows r²SCAN's band gap by 0.33 eV, and the same change turns the 4.78 eV in HSE06 into 4.45 eV.", "Up to 11 eV, the mean ε₂, smoothed by 0.1 eV, has a peak of 6.2 at 7.3 eV.", "Without the coupling, by the same functional and shift, absorption would reach 1 per μm at 4.79 eV, which is 0.01 eV above its band gap of 4.78 eV; the index at 589 nm would be 1.91; the Abbe number would be 24.6; a film's efficiency would be 0.0%."]}, "run_times": {"this_property": ["r²SCAN single point, 2 runs (15 atoms): 14 s (16 k-points) and 21 s (4×4×4 k-mesh) on 4 vCPUs (Intel Xeon).", "r²SCAN single point with band energies, 2 runs (15 atoms, 16 k-points): 14 s (bands at 2 k-points) and 32 s (bands at 22 k-points) on 4 vCPUs (Intel Xeon).", "HSE06 single point with band energies (15 atoms, 2×2×2 k-mesh, bands at 1 k-point): 14 s on 16 vCPUs (Intel Xeon).", "r²SCAN+SOC single point with band energies (15 atoms, 16 k-points, with a search for the band edges over many further k-points): 15 s on 16 vCPUs (Intel Xeon).", "r²SCAN+SOC single point with independent-particle optics (15 atoms, 3×3×3 k-mesh, 15×15×15 k-mesh for the optics, 390 bands): 15 min on 16 vCPUs (Intel Xeon).", "r²SCAN single point with independent-particle optics (15 atoms, 3×3×3 k-mesh, 15×15×15 k-mesh for the optics, 195 bands): 72 s on 16 vCPUs (Intel Xeon).", "r²SCAN single point with independent-particle optics (15 atoms, 3×3×3 k-mesh, 195 bands, k·p interpolation between the k-points): 70 s on 4 vCPUs (Intel Xeon).", "Together these used 4.7 vCPU-hours."]}}